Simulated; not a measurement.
{"formula": "In9Sn2Bi", "space_group": "P4/mmm", "property": "electric field gradients and quadrupole couplings", "method": {"name": "r²SCAN", "program": "dft", "known_error": "In our tests on 74 crystals, 83 quadrupole couplings of various elements lay typically 10% from the measured ones, and within 25% four times in five, though small ones can be far off."}, "notes": ["The gradients are for atoms at rest. Vzz is the tensor's principal value of largest size. A coupling is the size of eQVzz/h, for the isotope's tabulated quadrupole moment Q (Stone, IAEA, INDC(NDS)-0833, 2021, and for Bi arXiv:2503.19488). A site's number counts its element's sites in the structure's order. The gradients are calculated with harder PAW data than usual, which can change the gradients at elements other than Bi by about a tenth.", "Spin–orbit coupling is left out, which can move the gradients at and beside In, Sn and Bi. In our tests it moved some heavy elements' by next to nothing, and Bi's in Bi₂Se₃ by over half.", "The remaining notes are on the crystal's structure and ground state.", "r²SCAN puts grey tin, the reference for Sn, about 0.1 eV per atom too far below white tin, the metal (against the real difference in Mehl et al., arXiv:2010.07168). So a metal's formation energy can be about 0.1 eV too high for each Sn atom, as our fit to measured intermetallics also finds, with a wide scatter. That changes its energy above the hull only where elemental Sn is a competing phase."], "caution": "Some of these results are doubtful; see the notes after them.", "structure": {"cell": {"a": 4.774, "c": 14.346}, "sites": [["In", "1a", 0, 0, 0], ["In", "2e", 0, 0.5, 0.5], ["In", "2g", 0, 0, 0.3345], ["In", "4i", 0, 0.5, 0.1706], ["Sn", "2h", 0.5, 0.5, 0.3381], ["Bi", "1c", 0.5, 0.5, 0]], "relaxed_in": "r²SCAN", "starting_structure": "a calculated one from the Alexandria database"}, "values": {"sites": {"In1": {"Vzz_1e21_V_per_m2": null}, "In2": {"Vzz_1e21_V_per_m2": null}, "In3": {"Vzz_1e21_V_per_m2": null}, "In4": {"Vzz_1e21_V_per_m2": null}, "Sn": {"Vzz_1e21_V_per_m2": null}, "Bi": {"Vzz_1e21_V_per_m2": 9.2, "asymmetry": 0.0, "Vzz_axis": "along c", "isotope": "209Bi", "quadrupole_coupling_size_MHz": 93.8, "highest_NQR_line_MHz": 15.6}}}, "ground_state": {"method": "r²SCAN", "program": "dft", "energy_above_hull_meV_per_atom": 74, "magnetic_order": "none"}, "notes_on_the_results": {"notes": ["In 10²¹ V/m², Vzz comes out as +0.21 (asymmetry 0.00) at In1, +1.54 (asymmetry 0.28) at In2, +1.1 (asymmetry 0.00) at In3, +0.52 (asymmetry 0.77) at In4 and −1.0 (asymmetry 0.00) at Sn. That isn't given as a value, since it changes much with the k-points.", "At Bi, a coarser mesh of k-points changes the gradient by 20%.", "By Löwdin's projections, Bi's p orbital along the axis of Vzz holds 0.97 electrons, and the two across it 1.01 each on average. These counts move charge from anions to cations, so they compare only between sites with like neighbours, and to about 0.03 electron. In our tests an imbalance of under 0.2 electron followed the gradient poorly."]}, "run_times": {"this_property": ["r²SCAN single point with electric field gradients (12 atoms, 588 k-points, 800 eV cutoff): 34 s on 16 vCPUs (AMD EPYC).", "r²SCAN single point with electric field gradients (12 atoms, 288 k-points, 800 eV cutoff): 51 s on 4 vCPUs (AMD EPYC).", "r²SCAN single point (12 atoms, 288 k-points): 80 s on 4 vCPUs (Intel Xeon).", "Together these used 18 vCPU-minutes."]}}